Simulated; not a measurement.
{"formula": "Be2TeSe", "space_group": "I-42d", "property": "large polarons", "method": {"name": "r²SCAN, by Fröhlich's model and Feynman's solution of it, from the band masses, the Born charges and the vibrations at Γ", "program": "dft", "known_error": "In our tests on six simple semiconductors and halides, the electrons' coupling lay within 20% of the value that follows from measurements in five (listed by Devreese, arXiv:cond-mat/0004497) and was half of it in CuCl (whose measured phonon we took from memory), and holes, edges of d or f bands and compounds of Pb, Bi or Po weren't tested."}, "notes": ["Spin–orbit coupling is left out. Where an edge is made of the levels of Te or Se, other than s levels, it can change that carrier's mass severalfold, and the other values change with the mass.", "Masses are in electron masses, at the polar phonons' energy from each band edge, and α is the Fröhlich coupling. The model leaves out short-range forces, which can trap a carrier whatever its α.", "Here k is in the reciprocal vectors of the cell that is given.", "The remaining notes are on the crystal's structure and ground state.", "The gap in r²SCAN is typically 20 to 30% too narrow, by our tests.", "With spin–orbit coupling a gap in r²SCAN is usually too narrow, so it needn't be nearer the real one than the gap without."], "structure": {"cell": {"a": 5.412, "c": 10.811}, "sites": [["Be", "8d", 0.2779, 0.25, 0.125], ["Te", "4a", 0, 0, 0], ["Se", "4b", 0, 0, 0.5]], "relaxed_in": "r²SCAN", "starting_structure": "a calculated one from the Alexandria database"}, "values": {"electron_frohlich_coupling": null, "electron_polaron_binding_meV": null, "electron_polaron_mass_m_e": null, "hole_frohlich_coupling": 0.396, "hole_polaron_binding_meV": 26, "hole_polaron_mass_m_e": 0.63, "mean_longitudinal_polar_phonon_meV": 65}, "ground_state": {"method": "r²SCAN", "program": "dft", "energy_above_hull_meV_per_atom": 28, "magnetic_order": "none"}, "notes_on_the_results": {"notes": ["ε∞ is 6.32 and ε₀ is 7.99, and 1/ε∞ − 1/ε₀, as a mean over directions, is 0.0330. The longitudinal polar modes that screen most lie at about 66 meV.", "Electrons, at Γ: the conductivity mass is 0.36, and α uses ⟨√m⟩² = 0.38. Summed over the polar modes, α is 0.30, and with a mean phonon of 65 meV the length √(ħ/2mω) is 12.3 Å. The polaron is bound by 19.3 meV, and its mass is 0.38. With the band's anisotropy, the coupling adds to the polaron's mass, to first order, as α = 0.33 would in a round band. By direction and band, the masses run from about 0.26 to 1.1 or more, so one mass stands for them only roughly. None of these numbers for the electrons counts as a value, since in r²SCAN another valley at a point near k = (0, 0, 0.99), or a flat stretch of the band, lies within 0.05 eV of their edge, and the model leaves that out.", "Holes, at Γ: the conductivity mass is 0.59, and α uses ⟨√m⟩² = 0.69. Summed over the polar modes, α is 0.40, and with a mean phonon of 65 meV the length √(ħ/2mω) is 9.2 Å. The polaron is bound by 25.9 meV, and its mass is 0.63. By direction and band, the masses run from about 0.26 to 1.7 or more, so one mass stands for them only roughly.", "Each band within 0.12 eV of an edge is calculated out to 0.4 Å⁻¹ from it, and interpolated smoothly between the calculated directions. The conductivity mass is from the carriers' mean squared speed in those bands, by Boltzmann's weights. Their kT is set to two fifths of the phonons' energy, so that a parabolic band's current would be carried at that energy.", "For the coupling and the range of masses, a band is taken as a parabola in each direction, which understates α and the polaron's mass where it flattens further out. Where it doesn't reach the phonons' energy, the parabola is fitted where it comes nearest to that, and is rough. In the coupling, a split-off band counts by its Boltzmann factor at 300 K, or is left out if it's over 0.04 eV away and flat in some direction. A polaron's mass is the conductivity mass times the factor that Feynman's whole solution gives for the ellipsoid that best fits its band."]}, "run_times": {"this_property": ["r²SCAN DFPT Γ-point phonons, permittivity and Born charges with their ground state (8 atoms, 5×5×5 k-mesh, 5×5×5 k-mesh for the density and further k-points of its own for the field's response): 16 s on 16 vCPUs (AMD EPYC).", "r²SCAN single point with band energies, 5 runs (8 atoms, 75 k-points): from 4 s (bands at 3 k-points) to 45 s (bands at 169 k-points) on 4 vCPUs, summing to 81 s.", "Together these used 9.7 vCPU-minutes."]}}